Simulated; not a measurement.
{"formula": "Sc6RhSn2", "space_group": "P-62m", "property": "Bader charges", "method": {"name": "r²SCAN, with Bader's analysis of the density", "program": "our DFT code", "known_error": "In our tests on over 100 crystals, our DFT code's and VASP's mean charges of an element differed by 0.01 e in the median, and by about 0.3 e at most, in perchlorates, where our DFT code's match a calculation with all the electrons."}, "notes": ["A Bader charge is not an oxidation state: in a salt it's usually smaller, and in an alloy it also counts how the atoms share the space.", "Our own script averages the atoms' charges, and gives any maximum of the density on a bond between two like atoms of a non-metal or metalloid to those atoms.", "Electrons between the atoms, as in an electride, count as an atom's unless the density has a maximum there.", "The values leave out spin–orbit coupling.", "The remaining notes are on the crystal's structure and ground state.", "r²SCAN can give a metal moments that are too large, or that the real one lacks, and can choose the wrong order."], "values": {"mean_charges_e": {"Sc": 1.33, "Rh": -3.44, "Sn": -2.27}, "mean_basin_volumes_Å3": {"Sc": 13.9, "Rh": 38.2, "Sn": 40.1}}, "structure": {"cell": {"a": 7.99, "c": 3.654}, "sites": [["Sc", "3f", 0.3936, 0, 0], ["Sc", "3g", 0.757, 0, 0.5], ["Rh", "1a", 0, 0, 0], ["Sn", "2d", "1/3", "2/3", 0.5]], "relaxed_in": "r²SCAN", "starting_structure": "a calculated one from the Alexandria database"}, "ground_state": {"method": "r²SCAN", "program": "our DFT code", "energy_above_hull_meV_per_atom": 32, "magnetic_order": "ferromagnetic"}, "run_times": {"this_property": ["Our DFT code, r²SCAN single point with Bader charges (9 atoms, 672 k-points, spin-polarised): 54 s on 16 vCPUs (AMD EPYC)."]}}